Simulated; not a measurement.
{"formula": "HgS", "space_group": "P6_3/m", "property": "Seebeck coefficient against doping and temperature", "of": {"carriers": "holes"}, "method": {"name": "Boltzmann equation at a constant relaxation time, on HSE06's bands with spin–orbit coupling, as our own script fitted them to its levels and r²SCAN's", "program": "The DFT code and BoltzTraP2 26.3.1", "known_error": "In our tests on five undoped semimetals at 300 K, it had the wrong sign in two, and missed the measured coefficients by 8 to 79 μV/K, while it gave another, Fe₂VAl, a false gap of about 1 eV. In later tests with the DFT code on ScAs and WSi₂, whose bands overlap by over 1 eV, it had the right signs, and missed their small coefficients by up to 7 μV/K. In our tests on 16 doped crystals with gaps under 1 eV in r²SCAN, it missed 66 measured coefficients by 20 μV/K in the median, and nine in ten by under 70. Our checks add no k-points between the lines that a note describes, so a value can occasionally be off by several times what they show, above all where many bands cross near an edge, as in a supercell."}, "notes": ["Each mass is that of one parabolic band with as many holes and the same conductivity or Seebeck coefficient. Those are of the holes alone, and count the undoped crystal's own among them.", "While one sign of carrier conducts, the coefficient depends on how the relaxation time changes with energy, and not on its length. The second set of values has scattering in proportion to the density of states, which in doped crystals missed measurements by more, nearly always falling short, and sometimes had the wrong sign.", "The highest power factor is sought among the dopings of 10¹⁷ to 10²¹ per cm³ that give the coefficient the carriers' own sign, and leave the Fermi level within 0.5 eV of the gap.", "Doping only moves the Fermi level in the static crystal's bands, which is crude at 10²¹ per cm³. Phonon drag and polarons are left out, and whether the crystal can be so doped or so heated isn't calculated."], "caution": "Some of these results are doubtful; see the notes after them.", "values": {"net_doping_per_cm3": [1e+18, 1e+19, 1e+20, 1e+21], "seebeck_coefficient_microvolt_per_K": {"300 K": [410, 220, 81, 9], "600 K": [509, 315, 140, 29], "900 K": [329, 365, 182, 49]}, "seebeck_coefficient_with_scattering_by_density_of_states_microvolt_per_K": {"300 K": [352, 163, 36, 1], "600 K": [435, 251, 83, 5], "900 K": [-227, 278, 126, 11]}, "seebeck_coefficient_by_axis_microvolt_per_K": {"a": {"300 K": [432, 241, 91, 41], "600 K": [515, 322, 133, 79], "900 K": [31, 348, 163, 97]}, "c": {"300 K": [406, 216, 79, 8], "600 K": [508, 313, 141, 25], "900 K": [413, 368, 185, 44]}}, "conductivity_over_relaxation_time_1e18_per_ohm_m_s": {"300 K": [0.097, 0.92, 6.8, 26], "600 K": [0.073, 0.71, 6.0, 27], "900 K": [0.08, 0.58, 5.1, 27]}, "conductivity_over_relaxation_time_by_axis_1e18_per_ohm_m_s": {"a": {"300 K": [0.019, 0.19, 1.7, 1.9], "600 K": [0.016, 0.16, 1.4, 3.0], "900 K": [0.026, 0.13, 1.1, 3.9]}, "c": {"300 K": [0.25, 2.4, 17, 74], "600 K": [0.19, 1.8, 15, 74], "900 K": [0.19, 1.5, 13, 72]}}, "undoped_seebeck_coefficient_microvolt_per_K": {"600 K": -256, "900 K": -197}, "undoped_seebeck_coefficient_with_scattering_by_density_of_states_microvolt_per_K": {"600 K": -561, "900 K": -387}, "undoped_seebeck_coefficient_by_axis_microvolt_per_K": {"a": {"600 K": -517, "900 K": -386}, "c": {"600 K": -87, "900 K": -66}}, "undoped_conductivity_over_relaxation_time_1e18_per_ohm_m_s": {"600 K": 0.0048, "900 K": 0.073}, "undoped_conductivity_over_relaxation_time_by_axis_1e18_per_ohm_m_s": {"a": {"600 K": 0.0028, "900 K": 0.045}, "c": {"600 K": 0.0087, "900 K": 0.13}}, "undoped_carriers_of_each_sign_per_cm3": {"600 K": 1.8e+16, "900 K": 3.1e+17}, "fermi_level_below_the_valence_band_top_eV": {"300 K": [-0.06, 0.0, 0.11, 0.44], "600 K": [-0.19, -0.06, 0.09, 0.43], "900 K": [-0.33, -0.15, 0.05, 0.42]}, "conductivity_mass_in_electron_masses": {"300 K": [0.29, 0.31, 0.41, 1.1], "600 K": [0.39, 0.39, 0.47, 1.1], "900 K": [0.48, 0.49, 0.55, 1.1]}, "seebeck_mass_in_electron_masses": {"300 K": [0.52, 0.53, 0.61, null], "600 K": [0.57, 0.57, 0.6, 0.48], "900 K": [0.58, 0.58, 0.59, 0.55]}, "highest_power_factor_over_relaxation_time_1e10_W_per_m_K2_s": {"300 K": 5.0, "600 K": 12, "900 K": 17}, "doping_at_that_power_factor_per_cm3": {"300 K": 3e+19, "600 K": 8e+19, "900 K": 1e+20}, "seebeck_coefficient_at_that_power_factor_microvolt_per_K": {"300 K": 146, "600 K": 158, "900 K": 170}, "gap_of_these_bands_eV": 0.67}, "structure": {"cell": {"a": 10.221, "c": 4.07}, "sites": [["Hg", "6h", 0.0651, 0.3706, 0.25], ["S", "6h", 0.0975, 0.6749, 0.25]], "relaxed_in": "r²SCAN+rVV10", "starting_structure": "a calculated one from the Alexandria database"}, "ground_state": {"method": "r²SCAN+rVV10", "program": "dft", "energy_above_hull_meV_per_atom": 139, "magnetic_order": "none"}, "notes_on_the_results": {"notes": ["The bands are r²SCAN's, corrected by a fit to HSE06's own levels at 36 k-points. Near the edges the fit misses a point that is left out of it by about 7 meV, on average.", "The bands have a gap of 0.67 eV, against a gap of 0.09 eV in r²SCAN with spin–orbit coupling. HSE06 was made self-consistent on a thin k-mesh, which can widen a narrow gap by about 0.05 eV.", "Within 0.3 eV of their top, the valence bands have maxima at Γ (one valley).", "The sums count the calculated bands' states within 1.2 eV of the band edges, with BoltzTraP2's limit on the Fermi function's argument (fd._FD_XMAX) set to 60. For the second set, our script finds the mean squared velocity at each energy in bins of 0.005 meV, on up to eight randomly shifted k-meshes.", "BoltzTraP2 interpolated the bands from 439 k-points that symmetry leaves distinct, and misses further points near the edges by about 3 meV. The crystal's lattice planes lie up to 8.9 Å apart, so each k-point near a band edge was put on a line of 16 across the zone, at right angles to those planes. As a check, the sums were repeated with lines of half as many, with other random shifts. That changes the given tables of Seebeck coefficients and conductivities by 4% or less, with a coefficient's size taken as at least 86 μV/K and at most 500. A Seebeck mass is also null where the coefficient is under 10 μV/K in size.", "The undoped crystal's own electrons and holes change the coefficient by 10 μV/K or more up to 10¹⁸ per cm³ at 900 K, and the second set's often at heavier doping and lower temperature too. Those values hang on the gap, and on giving electrons and holes the same relaxation time.", "The undoped values hang on the gap, and the coefficient above all on the assumption that electrons and holes have the same relaxation time. At 600 K they hold only for a perfect crystal, since a real one's defects can outnumber so few carriers. At 300 K so few carriers cross the gap that they aren't given.", "The values without an axis are for grains of all orientations side by side. It can conduct under 5% as well in the plane of a and b as it does at best, so the coefficient there is of little use, and a few carriers of the other sign can set it.", "The remaining notes are on the crystal's structure and ground state.", "The crystal lies 139 meV per atom above another structure of this formula, a measured one (COD 9012082) in space group P3_221.", "In r²SCAN+rVV10, a gap as narrow as this crystal's is often half the real one, or less."]}, "run_times": {"this_property": ["r²SCAN single point, 2 runs (12 atoms): 8 s (54 k-points) and 18 s (300 k-points) on 4 vCPUs (AMD EPYC).", "r²SCAN single point with band energies (12 atoms, 160 k-points, bands at 109 k-points): 21 s on 16 vCPUs (AMD EPYC).", "r²SCAN single point with band energies (12 atoms, 160 k-points, bands at 4 k-points): 15 s on 4 vCPUs (AMD EPYC).", "r²SCAN+SOC single point with band energies, 5 runs (12 atoms, 160 k-points): from 27 s (bands at 20 k-points) to 73 s (bands at 48 k-points) on 16 vCPUs (Intel Xeon), summing to 3.4 min.", "Gaussian-process model of a hybrid's correction to the bands, 3 runs: 1 s each on 4 vCPUs (AMD EPYC), summing to 3 s.", "HSE06+SOC single point with band energies, 3 runs (12 atoms, 16 k-points, light settings): from 2.3 min (bands at 9 k-points) to 2.8 min (bands at 12 k-points) on 32 vCPUs (Intel Xeon), summing to 7.4 min.", "r²SCAN+SOC single point with band energies, 4 runs (12 atoms, 160 k-points): from 82 s to 2.2 min (both of those: bands at 79 k-points) on 16 vCPUs (Intel Xeon), summing to 6.6 min.", "BoltzTraP2, band interpolation and Boltzmann transport, 2 runs (12 atoms, 7 bands): 16 s (330 irreducible k-points) and 18 s (439 irreducible k-points) on 4 vCPUs (Intel Xeon).", "BoltzTraP2, band interpolation and search for valleys (12 atoms, 7 bands, 128 irreducible k-points): 5 s on 4 vCPUs (Intel Xeon).", "Together these used 6.8 vCPU-hours."]}}